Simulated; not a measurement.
{"formula": "Ba2InNbO6", "space_group": "Fm-3m", "property": "vacancy", "of": {"defect": "O vacancy", "charge": 0}, "method": {"name": "r²SCAN supercell, relaxed in a fixed cell", "program": "dft", "known_error": "In 25 pure metals the vacancy's energy was 0.3 eV from the measured one on average and up to 1.1 eV off, and O's in twelve oxides 0.8 eV and up to 1.9; no alloy or metallic compound was checked, and of magnetic compounds only two oxides, whose O vacancies were 0.3 and 0.9 eV too high."}, "notes": ["It is in a supercell of 60 atoms that repeats every 10.2 Å.", "In the compound the chemical potential of O is at most its element's, and wherever it is lower, the vacancy costs less by as much.", "Only the neutral defect was calculated, though in a crystal with a gap a charged one may cost less.", "The remaining notes are on the crystal's structure and ground state.", "In a wide-gap oxide of Ti, V, Nb, Ta, Mo or W, the gap in r²SCAN is typically 0 to 15% below the measured edge of absorption, by our tests."], "structure": {"cell": {"a": 8.307}, "sites": [["Ba", "8c", 0.25, 0.25, 0.25], ["In", "4a", 0, 0, 0], ["Nb", "4b", 0.5, 0.5, 0.5], ["O", "24e", 0.2603, 0, 0]], "relaxed_in": "r²SCAN", "starting_structure": "a calculated one from the Materials Project"}, "values": {"formation_energy_with_its_atom_put_in_its_element_eV": 5.05, "the_same_with_no_atom_moved_eV": 6.04, "element_as": "O₂ molecules", "change_of_net_moment_muB": 0.0}, "ground_state": {"method": "r²SCAN", "program": "dft", "energy_above_hull_meV_per_atom": 0, "magnetic_order": "none"}, "notes_on_the_results": {"notes": ["Relaxing moves the nearest atoms: 1 Nb by 0.11 Å outwards; 1 In by 0.56 Å inwards.", "The crystal's gap in r²SCAN is 4.04 eV, and the vacancy leaves 2.0 electrons in it, about 1.6 eV above the valence band.", "A learned potential (PET-OMat) gave DFT its first guess. It also pushed the atoms around this vacancy to look for other minima, and the lowest that it reached in that way led DFT to the same energy as another starting structure. From the undistorted crystal, DFT reached the same energy."]}, "run_times": {"this_property": ["The learned potential PET-OMat, relaxations of a supercell with a vacancy (59 atoms, 1 defect position): 48 s on 16 vCPUs (Intel Xeon).", "r²SCAN relaxation in a fixed cell (59 atoms, 8 k-points, 8 steps): 20 s on 16 vCPUs (AMD EPYC).", "r²SCAN single point, 2 runs (59 atoms, 8 k-points, spin-polarised): 21 to 23 s each on 16 vCPUs (AMD EPYC).", "r²SCAN relaxation in a fixed cell, 2 runs (8 k-points): 53 s (59 atoms, 9 steps) and 98 s (60 atoms, 5 steps) on 4 vCPUs.", "r²SCAN relaxation in a fixed cell (59 atoms, 8 k-points, 9 steps): 82 s on 16 vCPUs (Intel Xeon).", "r²SCAN single point, 8 runs: from 4 s (10 atoms, 48 k-points) to 3.9 min (59 atoms, 3×3×3 k-mesh) on 4 vCPUs, summing to 7.5 min.", "Together these used 92 vCPU-minutes.", "Its runs, timed or not, include those on the perfect crystal, but not any shared ones behind its element's energy."]}}